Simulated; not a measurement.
{"material": "GaN with La on 8.33% of the cation sites, as a (0001) film at +1% biaxial strain", "series": ["GaN with 4 X on cation sites, in a cell of 48 formula units, as a film at +1% strain: the element X changes", "Wurtzites with 4 La on cation sites, in a cell of 48 formula units, as a film at +1% strain: the host changes", "GaN with 4 La on cation sites, in a cell of 48 formula units, as a film: the strain changes", "GaN with n La on cation sites, in a cell of 48 formula units, as a film at +1% strain: the number n changes"], "method": "Plane-wave PAW DFT in our DFT code, with static nuclei, in a neutral periodic cell of 48 formula units, Ga44La4N48. Structures were searched with the learned potential PET-MAD, which also proposed the steps, and relaxed on r²SCAN+rVV10's forces at the k-point (¼, ¼, ¼). Values in r²SCAN, PBEsol and LDA are each relaxed again in that functional, on its own lattice, and HSE06's are single points on the r²SCAN+rVV10 structures. Energies, gaps and charges are taken on four k-points that include Γ, after a search for lower electronic states, which also tries spin in the main method, and in the others if the gap is narrow. A gap is between the last filled and the first empty level there, a defect's included. The smooth cutoff is centred at 570 eV, or 510 eV in HSE06. The film is a bulk cell with no surfaces, whose plane is held at this strain from the same composition's stress-free wurtzite phase (positive is tensile). Its height is free. The cations are in one fixed quasi-random arrangement. Coordinations are Hoppe's effective ones, with their weighted bond lengths. The dopants' and vacancies' sites aren't searched again in the reversed state, so it can differ in energy. Uniform reversal is a climbing elastic band on which the columns of atoms along c are held in step. The atoms are otherwise free. A barrier is its top over the starting state. That top wasn't tested for a second unstable direction, so a lower way may lie beside it. The polarisation is half the charge that a reversal moves along c, by Berry phases. Those phases, and the images' and the reversed state's energies, are at (¼, ¼, ¼). The steepest slope is the field along c at which the band's own path would run downhill throughout. Nothing is relaxed in a field, so it only estimates the intrinsic coercive field. Real films switch by nuclei and moving walls, at lower fields. The free path holds no atoms, and its barrier depends on the cell's size. It was searched with PET-MAD, on which its way between the saddles rests. The other methods have only the saddle that is highest in the main one.", "known_errors": ["The checks against measurements give mean differences, for r²SCAN+rVV10 unless another method is named. Our marks were set beforehand. A value's is in brackets, and changes between compositions or stresses have to be within 50% of their size, with 80% going the right way.", "The polarisation, against the remanent one of AlScN, AlBN, AlYN, AlGdN, GaScN and ZnMgO films: 7% off on 15 values (mark 10%); the changes are 37% off; 6 of 6 go the right way. This met our marks.", "The steepest slope of a uniform reversal's energy against its polarisation, in stress-free cells, against alloy films' coercive fields: 4.0 times as large on 9 values (mark 50%). This missed our marks. In clamped AlScN it's 6 times. Films switch by nuclei and moving walls.", "That slope's relative changes, against those of coercive fields: the changes are 39% off; 12 of 14 go the right way. This met our marks.", "Barriers have no measured values. Other dopants weren't checked, nor the effects of vacancies.", "VASP's r²SCAN+rVV10 differs by 1% on 6 barriers (of 228 meV per formula unit on average).", "In undoped crystals, on 24 barriers (of 409 meV per formula unit on average), the differences from the RPA are 3% for r²SCAN+rVV10, 4% for r²SCAN, 8% for PBEsol, 4% for LDA and 2% for HSE06.", "The free path is searched twice, the second time harder, and the lower sound one is kept. ", "Our DFT code warns that the Berry phases' mesh is coarse, but 2×2×4 k-points changed 7 polarisations by 0.2% at most.", "Another quasi-random arrangement of the dopants changed 12 uniform barriers by 4% on average, and 19 meV per formula unit at most."], "starting_state": {"r²SCAN+rVV10": {"a_A": 3.281, "c_A": 5.217, "c_over_a": 1.59, "mean_u": 0.3815, "least_and_most_buckling_of_a_column_A": [0.42, 0.69], "volume_per_cation_site_A3": 24.31, "by_element": {"Ga": {"coordination": 4.0, "bond_A": 1.965, "bader_charge_e": 1.64}, "La": {"coordination": 4.1, "bond_A": 2.339, "bader_charge_e": 1.86}, "N": {"coordination": 3.8, "bond_A": 1.971, "bader_charge_e": -1.66}}, "mean_stress_in_the_plane_GPa": 3.6}, "gap_eV": {"r²SCAN+rVV10": 1.84, "HSE06": 2.75}}, "uniform_reversal": {"by the layered hexagonal structure": {"motion": "Each buckled layer flattens, and buckles the other way.", "barrier_meV_per_formula_unit": {"r²SCAN+rVV10": 470.7, "r²SCAN": 461.8, "PBEsol": 444.2, "LDA": 467.6, "HSE06": 468.4}, "polarisation_uC_per_cm2": {"r²SCAN+rVV10": 122.5, "r²SCAN": 122.0, "PBEsol": 122.0, "LDA": 124.4}, "steepest_slope_as_a_field_there_and_back_MV_per_cm": {"r²SCAN+rVV10": [38.8, 38.2], "r²SCAN": [38.2, 37.8], "PBEsol": [36.7, 36.2], "LDA": [38.9, 38.4]}, "reversed_state's_energy_meV_per_formula_unit": {"r²SCAN+rVV10": 1.3, "r²SCAN": 1.3, "PBEsol": 1.2, "LDA": 1.3}, "r²SCAN+rVV10": {"anions'_mean_travel_against_the_cations_A": 1.235, "effective_charge_of_an_anion_over_that_travel_e": -3.01, "images": {"charge_switched_uC_per_cm2": [0.0, 0.8, 7.0, 22.3, 46.2, 81.1, 122.2, 162.0, 195.9, 220.7, 237.2, 244.0, 245.0], "energy_meV_per_formula_unit": [0.0, 1.2, 17.5, 83.8, 222.5, 394.3, 471.4, 399.2, 237.2, 94.6, 21.4, 3.2, 1.3], "largest_force_left_eV_per_A": 0.06}}, "top": {"r²SCAN+rVV10": {"a_A": 3.281, "c_A": 5.157, "c_over_a": 1.572, "mean_u": 0.5, "least_and_most_buckling_of_a_column_A": [-0.01, 0.01], "volume_per_cation_site_A3": 24.03, "by_element": {"Ga": {"coordination": 3.2, "bond_A": 1.885, "bader_charge_e": 1.67}, "La": {"coordination": 3.9, "bond_A": 2.299, "bader_charge_e": 1.85}, "N": {"coordination": 3.0, "bond_A": 1.884, "bader_charge_e": -1.68}}, "mean_stress_in_the_plane_GPa": -9.3}, "gap_eV": {"r²SCAN+rVV10": 2.01, "HSE06": 2.84}}}}, "lowest_free_path_found": {"search": "PET-MAD relaxed 10 paths, towards 1 reversed state. The one that was kept, by its r²SCAN+rVV10 top, began as the route by the layered hexagonal structure, taken by single columns. It has 21 high summits in PET-MAD, of which r²SCAN+rVV10 refined 1.", "barrier_meV_per_formula_unit": {"r²SCAN+rVV10": 86.3, "r²SCAN": 81.1, "PBEsol": 81.0, "LDA": 86.4, "HSE06": 79.9}, "r²SCAN+rVV10": {"barrier_eV_per_cell": 4.14, "barrier_over_the_lowest_uniform_one": 0.18, "columns_at_the_top": {"under a fifth of the way": 15, "on their way": 1, "over four fifths of the way": 8}}, "top": {"r²SCAN+rVV10": {"a_A": 3.281, "c_A": 5.291, "c_over_a": 1.613, "mean_u": 0.4655, "least_and_most_buckling_of_a_column_A": [-0.72, 0.72], "volume_per_cation_site_A3": 24.66, "by_element": {"Ga": {"coordination": 3.9, "bond_A": 1.956, "bader_charge_e": 1.65}, "La": {"coordination": 4.2, "bond_A": 2.36, "bader_charge_e": 1.87}, "N": {"coordination": 3.7, "bond_A": 1.961, "bader_charge_e": -1.67}}, "mean_stress_in_the_plane_GPa": 2.1}, "gap_eV": {"r²SCAN+rVV10": 1.75, "HSE06": 2.65}}}, "changes": {"from": "GaN with La on 8.33% of the cation sites, as a (0001) film at 0% biaxial strain", "the barrier to uniform reversal by the layered hexagonal structure, in meV per formula unit": {"r²SCAN+rVV10": -37.1, "r²SCAN": -30.9, "PBEsol": -36.0, "LDA": -39.3, "HSE06": -32.6, "methods_agree_on_the_sign": "yes"}, "the barrier on the lowest free path found, in meV per formula unit": {"r²SCAN+rVV10": -2.0, "r²SCAN": -0.9, "PBEsol": -1.8, "LDA": -2.6, "HSE06": 0.3, "methods_agree_on_the_sign": "too close to tell"}, "the polarisation that reverses by the layered hexagonal structure, in μC/cm²": {"r²SCAN+rVV10": -4.0, "r²SCAN": -3.8, "PBEsol": -4.0, "LDA": -4.2, "methods_agree_on_the_sign": "yes"}}, "r²SCAN+rVV10_structure_at_the_top_by_the_layered_hexagonal_structure": {"cell_A": [[9.842, 0.0, 0.0], [0.0, 11.365, 0.0], [0.0, 0.0, 10.313]], "fractional_positions": {"Ga": "0.0005 0.0003 0.9776; 0.1638 0.2521 0.9747; 0.0030 0.1684 0.2094; 0.1621 0.4207 0.1983; 0.9903 0.0029 0.4614; 0.1571 0.2536 0.4611; 0.0000 0.1681 0.7316; 0.1595 0.4146 0.7257; 0.0003 0.5008 0.9669; 0.1619 0.7509 0.9680; 0.0019 0.6669 0.2150; 0.1633 0.9139 0.2049; 0.9877 0.4998 0.4718; 0.1546 0.7531 0.4715; 0.9998 0.6634 0.7317; 0.1590 0.9162 0.7275; 0.3313 0.9964 0.9705; 0.5017 0.2459 0.9838; 0.3277 0.1684 0.1953; 0.4996 0.4093 0.2058; 0.5110 0.2485 0.4505; 0.3279 0.1590 0.7491; 0.3328 0.4997 0.9671; 0.5008 0.7515 0.9495; 0.3273 0.6713 0.1971; 0.4962 0.9255 0.2136; 0.5071 0.7533 0.5014; 0.3244 0.6735 0.7423; 0.5024 0.9187 0.7360; 0.6697 0.9967 0.9639; 0.8347 0.2453 0.9753; 0.6701 0.1622 0.2049; 0.8375 0.4080 0.1964; 0.6780 0.0023 0.4834; 0.8346 0.2491 0.4650; 0.6748 0.1564 0.7341; 0.8401 0.4122 0.7477; 0.6685 0.4984 0.9692; 0.8344 0.7515 0.9646; 0.8381 0.9229 0.2207; 0.6816 0.4985 0.4707; 0.8381 0.7525 0.4919; 0.6753 0.6707 0.7304; 0.8414 0.9171 0.7287", "La": "0.3317 0.0043 0.4726; 0.5052 0.4061 0.7120; 0.3265 0.5071 0.4598; 0.6637 0.6691 0.2278", "N": "0.0003 0.0062 0.2029; 0.1649 0.2525 0.1968; 0.9996 0.1644 0.4786; 0.1332 0.4097 0.4365; 0.0025 0.0033 0.7363; 0.1674 0.2513 0.7388; 0.9995 0.1662 0.9624; 0.1671 0.4190 0.9894; 0.9931 0.5039 0.1988; 0.1626 0.7462 0.1945; 0.0003 0.6606 0.4920; 0.1355 0.9083 0.4402; 0.0008 0.4971 0.7399; 0.1592 0.7556 0.7452; 0.9950 0.6666 0.9548; 0.1665 0.9168 0.9928; 0.3300 0.0053 0.2152; 0.4977 0.2433 0.1974; 0.3335 0.2058 0.4751; 0.5301 0.4097 0.4508; 0.3254 0.9933 0.7284; 0.5027 0.2132 0.7347; 0.3307 0.1640 0.9691; 0.4961 0.4131 0.9655; 0.3367 0.5037 0.2081; 0.4717 0.7683 0.2147; 0.3306 0.7039 0.4852; 0.5298 0.9115 0.5005; 0.3082 0.5113 0.7208; 0.5020 0.7470 0.7358; 0.3329 0.6668 0.9563; 0.4986 0.9187 0.9486; 0.6670 0.9952 0.2046; 0.8375 0.2455 0.2231; 0.6713 0.1622 0.4520; 0.8340 0.4122 0.4790; 0.6754 0.9944 0.7432; 0.8312 0.2480 0.7173; 0.6704 0.1635 0.9871; 0.8380 0.4094 0.9651; 0.6685 0.4737 0.1806; 0.8605 0.7654 0.2482; 0.6691 0.6621 0.4846; 0.8350 0.9182 0.4839; 0.6922 0.5119 0.7576; 0.8384 0.7533 0.7078; 0.6683 0.6714 0.9724; 0.8367 0.9143 0.9657"}}, "run_times": ["one route's r²SCAN+rVV10 relaxations and elastic bands in our DFT code, with starts and steps from PET-MAD (96 atoms): 3,150 s on 8 vCPUs (Intel Xeon).", "a search for paths with PET-MAD, and its r²SCAN+rVV10 saddles in our DFT code, 2 runs (96 atoms): 2,487 to 4,029 s each on 16 vCPUs (Intel Xeon).", "r²SCAN+rVV10 single points in our DFT code, with a search for lower electronic states and Bader charges (96 atoms): 408 s on 8 vCPUs (AMD EPYC).", "the phases, bands and saddle relaxed again in r²SCAN, in our DFT code, with steps from PET-MAD (96 atoms): 2,193 s on 8 vCPUs (Intel Xeon).", "r²SCAN single points in our DFT code, with a search for lower electronic states (96 atoms): 345 s on 8 vCPUs (Intel Xeon).", "the phases, bands and saddle relaxed again in PBEsol, in our DFT code, with steps from PET-MAD (96 atoms): 509 s on 8 vCPUs (AMD EPYC).", "PBEsol single points in our DFT code, with a search for lower electronic states (96 atoms): 140 s on 8 vCPUs (Intel Xeon).", "the phases, bands and saddle relaxed again in LDA, in our DFT code, with steps from PET-MAD (96 atoms): 920 s on 8 vCPUs (Intel Xeon).", "LDA single points in our DFT code, with a search for lower electronic states (96 atoms): 128 s on 8 vCPUs (Intel Xeon).", "HSE06 single points in our DFT code, with a search for lower electronic states (96 atoms): 1,217 s on 16 vCPUs (Intel Xeon).", "r²SCAN+rVV10 single points in our DFT code, with a search for lower electronic states and Berry phases (96 atoms): 259 s on 8 vCPUs (AMD EPYC).", "r²SCAN single points in our DFT code, with a search for lower electronic states and Berry phases (96 atoms): 573 s on 8 vCPUs (Intel Xeon).", "PBEsol single points in our DFT code, with a search for lower electronic states and Berry phases (96 atoms): 188 s on 8 vCPUs (AMD EPYC).", "LDA single points in our DFT code, with a search for lower electronic states and Berry phases (96 atoms): 162 s on 8 vCPUs (AMD EPYC)."]}